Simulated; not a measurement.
{"fragment": "OH", "formula": "HO", "covered_by": "O*, 12 in the cell, or 13.2 a nm²", "face": "CoAl(110)", "about": "Part of a network of reactions for the thermal atomic layer deposition of CoAl on itself. The slab was cut from the crystal at rev-vdW-DF2's lattice (a = 2.839 Å), and is 6.2 Å thick, with its lowest 50% of atoms held and Al and Co outermost. It's the face that NiAl and RhAl have lowest in rev-vdW-DF2, and its surface energy is 5% above that of CoAl's own lowest, (210), at the middle of the film's range of chemical potentials. In rev-vdW-DF2's tests of this slab with Cl, CO and an adatom, a finer k-mesh than the energies' moved an energy of adsorption by up to 0.02 eV (0.8%), a wider cell (where the site was the same) by 0.006 eV (0.3%), and more held layers by 0.04 eV (1.9%), where the percentages are of those energies' mean size. The clean slab has no moment in rev-vdW-DF2, but r²SCAN+rVV10 has a magnetic state that is 41 meV an atom lower, which isn't used.", "method": "Plane-wave PAW DFT in our DFT code. rev-vdW-DF2 made the structures and vibrations, from starts that learned potentials proposed, and r²SCAN+rVV10, optB88-vdW and RPBE are single points on those structures. optB88-vdW is close kin to rev-vdW-DF2, so their agreement shows little. RPBE has no dispersion, so it binds large fragments too weakly, to the slab and to each other. A star marks what is adsorbed. Energies are electronic, with no zero-point energy unless they say so. PET-MAD ran with D3 dispersion. The slab is Al32Co32, with its lowest 32 atoms held, in a cell of 0.91 nm² by 22.5 Å, with a dipole correction. Its k-mesh is 2×2 shifted for structures and 3×3 shifted for energies, which are extrapolated from a Gaussian smearing of 0.2 eV. Each energy had a search for lower electronic states. rev-vdW-DF2's also tested for a magnet, and the other methods have spin only where it found one. In a bond or a structure the slab's atoms are marked (s) and the layer's (l), and z is from the slab's highest atom under the layer alone. Atoms count as bonded within 1.22 times the sum of their covalent radii plus 0.1 Å, and hollows of different stacking aren't told apart. Wavenumbers are with the slab held still, so by the reduced mass the stretch of a bond to one of its atoms is too low, by up to about half where that atom is much the lighter. The layer is held still too, so the stretch of a heavy atom's bond to one of its light atoms can be several times too low. The layer's copies are spectators, and whatever the equation names is added to them. Every structure has that same count, which stay whole on the slab but are arranged anew, and its energy is taken against the layer alone, as its own search arranged it, which needn't be the lowest way. What is added can squeeze the spectators into the rest of a small cell, which can cost more than on a wide face at this coverage. Only a metal atom that is added, bare or in a complex, may bond to spectators, and not if one of its ligands is their like. Any other bond to one counts as another species, and so as another step. Whether such a layer would form, or last at a process's temperature, isn't tested here.", "the_layer_alone_in_rev-vdW-DF2": {"copies_by_their_bonds": {"O to 2 Al and 1 Co": 8, "O to 2 Al and 2 Co": 4}, "it_rebuilds_the_face": "It moves atoms of the slab by up to about 1.2 Å."}, "known_errors": ["Against 9 binding energies of H, O and small molecules on Ru, Rh and Ir, derived from measurements, the mean absolute error was 0.33 eV (29% of the mean size) in rev-vdW-DF2, 0.49 (43%) in r²SCAN+rVV10, 0.33 (29%) in optB88-vdW and 0.29 (25%) in RPBE. In rev-vdW-DF2, all of them were too strong. RPBE's error is mostly that of NH₃ and two alkanes, which it binds too weakly or not at all. In rev-vdW-DF2, 7 differences between them of over 0.2 eV (0.61 on average) were 25% off, and 100% had the right sign. So rev-vdW-DF2 missed our pass mark (0.2 eV and 25%, with differences under 50% off and 85% right in sign). Trends between faces are barely tested. No measured case had a halogen, a precursor or a large ligand, or was on Mo or a compound.", "That check is of clean faces. Among spectators only two values were checked, water's binding among O on Ru and CO's barrier to burning among O on Rh (with 0.44 of a layer, against the measured 0.5), and the mean absolute error was 0.18 eV (20% of the mean size) in rev-vdW-DF2, 0.33 (37%) in r²SCAN+rVV10, 0.18 (21%) in optB88-vdW and 0.27 (30%) in RPBE. These are too few for a pass.", "A lower arrangement may exist. A fragment that is no step's reactant has seldom had such a start.", "Of 161 random states and tops on covered faces, a search twice as long from another seed found one lower by over 0.1 eV for 29 (18%), by 1.12 eV at most, and only a higher one for 25. It found one for 1 of the 2 that had none.", "In 14 random cases with no spin in the narrower cells, VASP's r²SCAN+rVV10 gave the saddles' heights over their two ends within 0.008 eV of this program's on average (1.0% of their mean size), and 0.04 eV at worst."], "search": "The learned potential PET-MAD relaxed 128 starts, and then 64 changes to the lowest. Some were set aside, as one of the slab's atoms left its site (42 starts); two spectators came within bonding distance (5 starts); it bonded to a spectator (4 starts). Another learned potential relaxed the lowest again. DFT relaxed 2 of the proposed structures.", "reaction": "H2O(g) → OH* + 0.5 H2(g)", "its_energy_eV": {"covered": {"rev-vdW-DF2": -1.74, "optB88-vdW": -1.84, "RPBE": -1.09, "signs": "agree"}, "clean": {"rev-vdW-DF2": -0.86, "r²SCAN+rVV10": -1.08, "optB88-vdW": -0.92, "RPBE": -0.3}}, "rise_from_the_clean_face_eV": {"rev-vdW-DF2": -0.87, "optB88-vdW": -0.91, "RPBE": -0.79, "range": "0.12 eV, 14% of their mean size (0.04 eV without RPBE)", "signs": "agree"}, "in_rev-vdW-DF2": {"bonded": "O to 2 Al", "bonded_on_the_clean_face": "O to 1 Al and 2 Co", "bonds_to_the_slab_Å": {"O1–Al(s)": [1.87, 1.89]}, "own_bonds_Å": {"O1–H2": 0.97}, "bader_charge_e": -0.84, "bader_charges_e": {"O1": -1.44, "H2": 0.59}, "work_function_eV": {"the_layer_alone": 5.11, "with_it": 4.46}, "moment_of_the_cell_μB": {"the_layer_alone": 0.5, "with_it": 0.37}, "wavenumbers_cm-1": "191 356 382 529 900 3716", "sum_of_the_atoms_moments_without_their_signs_μB": {"about": "Some moments are opposed, so a change in the cell's moment may be one of their order.", "the_layer_alone": 11.5, "with_it": 7.7}, "to_the_nearest_spectators_Å": ["O1–O(l) 2.40", "O1–O(l) 2.86", "O1–O(l) 2.93"], "structure_Å": "O1 0.00 0.00 1.78; H2 0.37 -0.21 2.65; Al(s) -0.78 -1.18 0.56; Al(s) 0.78 1.04 0.41; O(l) -0.46 0.19 -0.57; O(l) 0.56 -2.27 0.14; O(l) 2.22 0.12 -0.13"}, "doubts": ["Some of these results are doubtful; see the notes after them."], "notes_on_the_results": {"doubts": ["OH*, with the layer, moves an atom of the slab by about 1.8 Å, so it doesn't simply lie on the face as that was cut.", "OH* has a moment, but r²SCAN+rVV10 would make the whole slab a magnet. So that method ran without spin, and its energy includes rev-vdW-DF2's change with spin, of -0.17 eV.", "In rev-vdW-DF2 1 of 2 starts of OH* didn't stay as they were. The lowest of those moved an atom of the surface by 2.0 Å, 0.15 eV below the given state, which may be short-lived.", "The layer alone has a moment, but r²SCAN+rVV10 would make the whole slab a magnet. So that method ran without spin, and its energy includes rev-vdW-DF2's change with spin, of -0.57 eV.", "The layer alone has a moment in RPBE that differs from rev-vdW-DF2's by over 2 μB, so that energy may include the slab's own magnetism.", "The layer alone had the program's warning on its electronic state: changed order."]}, "run_times": ["a search for a fragment's layers with the learned potential PET-MAD (80 atoms): 2,320 s on 16 vCPUs (AMD EPYC).", "anneals by molecular dynamics, and relaxations with a learned potential, and not DFT (76 atoms): 79 s on one shared H100.", "relaxations with a learned potential, and not DFT, 2 runs (76 to 78 atoms): 2 to 3 s each on one shared H100.", "rev-vdW-DF2 relaxation of a slab in our DFT code, 9 runs (76 to 78 atoms): 44 to 631 s each on 16 vCPUs (AMD EPYC, Intel Xeon).", "rev-vdW-DF2 single point on a slab in our DFT code, with a search for lower electronic states, 6 runs (76 to 78 atoms): 24 to 1,174 s each on 16 vCPUs (AMD EPYC).", "a search for a fragment's poses with the learned potential PET-MAD (66 atoms): 89 s on 16 vCPUs (AMD EPYC).", "a search for a fragment's poses among spectators with the learned potential PET-MAD (78 atoms): 553 s on 16 vCPUs (AMD EPYC).", "r²SCAN+rVV10 single point on a slab in our DFT code, with a search for lower electronic states, 2 runs (76 to 78 atoms): 68 to 123 s each on 16 vCPUs (AMD EPYC).", "optB88-vdW single point on a slab in our DFT code, with a search for lower electronic states, 2 runs (76 to 78 atoms): 255 to 293 s each on 16 vCPUs (AMD EPYC, Intel Xeon).", "RPBE single point on a slab in our DFT code, with a search for lower electronic states, 2 runs (76 to 78 atoms): 166 to 451 s each on 16 vCPUs (AMD EPYC).", "rev-vdW-DF2 force constants of an adsorbate by finite differences in our DFT code (78 atoms): 195 s on 16 vCPUs (Intel Xeon)."]}